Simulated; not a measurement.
{"formula": "AcFe3(BO3)4", "space_group": "R32", "property": "electric field gradients and quadrupole couplings", "method": {"name": "r²SCAN+U (U = 2.5 eV on Fe)", "program": "dft", "known_error": "In our tests on 74 crystals, none a known magnet or with a U, 83 quadrupole couplings lay typically 10% from the measured ones, but small ones can be far off, and in four salts with nearly degenerate d orbitals Fe's Mössbauer splittings were mostly 1.6 to 3 times too large."}, "notes": ["The gradients are for atoms at rest. Vzz is the tensor's principal value of largest size. A coupling is the size of eQVzz/h, for the isotope's tabulated quadrupole moment Q (Stone, IAEA, INDC(NDS)-0833, 2021). A site's number counts its element's sites in the structure's order.", "We haven't compared a gradient at Ac with measurement, so the known error doesn't cover it.", "The gradients are those of the magnetic state, whose order, uneven filling of the orbitals or slight distortion can give a site a gradient or an asymmetry that the structure's symmetry forbids. Where it makes a site's atoms differ, the largest is given. An NQR line leaves out the hyperfine field of that order, which would split it.", "The values leave out spin–orbit coupling.", "The remaining notes are on the crystal's structure and ground state.", "In our tests on oxides, the gap in r²SCAN with a U missed measured ones by 0.5 eV on average, and was about as often too wide as too narrow.", "r²SCAN+U can choose the wrong magnetic order, or give one to a crystal that really has none."], "caution": "Some of these results are doubtful; see the notes after them.", "values": {"sites": {"Fe": {"Vzz_1e21_V_per_m2": 1.4, "asymmetry": 0.65}, "Ac": {"Vzz_1e21_V_per_m2": -16.1, "asymmetry": 0.0}, "B1": {"Vzz_1e21_V_per_m2": 2.78, "asymmetry": 0.0, "Vzz_axis": "along c", "isotope": "11B", "quadrupole_coupling_size_MHz": 2.73, "highest_NQR_line_MHz": 1.37}, "B2": {"Vzz_1e21_V_per_m2": 2.68, "asymmetry": 0.08, "Vzz_axis": "at 88° to its shortest bond (to O)", "isotope": "11B", "quadrupole_coupling_size_MHz": 2.63, "highest_NQR_line_MHz": 1.32}, "O1": {"Vzz_1e21_V_per_m2": -5.44, "asymmetry": 0.92, "isotope": "17O", "quadrupole_coupling_size_MHz": 3.37, "highest_NQR_line_MHz": 0.903}, "O2": {"Vzz_1e21_V_per_m2": -8.05, "asymmetry": 0.51, "isotope": "17O", "quadrupole_coupling_size_MHz": 4.98, "highest_NQR_line_MHz": 1.43}, "O3": {"Vzz_1e21_V_per_m2": 6.59, "asymmetry": 0.93, "isotope": "17O", "quadrupole_coupling_size_MHz": 4.08, "highest_NQR_line_MHz": 1.09}}}, "structure": {"cell": {"a": 9.691, "c": 7.766}, "sites": [["Fe", "9d", 0.5517, 0, 0], ["Ac", "3a", 0, 0, 0], ["B", "3b", 0, 0, 0.5], ["B", "9e", 0.4435, 0, 0.5], ["O", "9e", 0.5868, 0, 0.5], ["O", "9e", 0.8567, 0, 0.5], ["O", "18f", 0.0274, 0.2198, 0.1918]], "relaxed_in": "r²SCAN+U (U = 2.5 eV on Fe)", "starting_structure": "a calculated one from the Alexandria database"}, "ground_state": {"method": "r²SCAN+U", "program": "dft", "energy_above_hull_meV_per_atom": 29, "magnetic_order": "antiferromagnetic"}, "notes_on_the_results": {"notes": ["By Löwdin's projections, B1's p orbital along the axis of Vzz holds 0.51 electrons, and the two across it 0.63 each on average; B2's p orbital along the axis of Vzz holds 0.52 electrons, and the two across it 0.64 each on average. These counts move charge from anions to cations, so they compare only between sites with like neighbours, and to about 0.03 electron. In our tests an imbalance of under 0.2 electron followed the gradient poorly.", "Where the asymmetry is near 1, Vzz's sign and axis say little."]}, "run_times": {"this_property": ["r²SCAN+U single point with electric field gradients (40 atoms, 108 k-points, spin-polarised): 49 s on 16 vCPUs (Intel Xeon).", "r²SCAN+U single point (40 atoms, 108 k-points, spin-polarised): 65 s on 16 vCPUs (Intel Xeon).", "Together these used 30 vCPU-minutes."]}}